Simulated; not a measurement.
{"formula": "Ta6W5Mo", "space_group": "Immm", "property": "optical response and colour of a metal", "method": {"name": "r²SCAN", "program": "dft", "known_error": "In our tests on 21 metals, its reflectance near 633 nm missed the measured one by 4 percentage points in the median, but by 19 to 28 in copper, TiN and AuAl₂, and in an earlier test by 38 in VN."}, "notes": ["The spectrum is that of independent particles, without local fields or spin–orbit coupling. The free electrons' damping isn't calculated, but taken as 0.1 eV. The transitions between bands are smeared by 0.1 eV, and their lifetimes, which would smooth peaks and dips, are left out.", "A reflectance is a flat surface's at normal incidence, and the colour is that of its mirror reflection in daylight. They and ε are means over polarisations. The film is free-standing and has that mean ε, and the sunlight is AM1.5G. The sphere is far smaller than the wavelength, and a value for a range is a mean over photon energy.", "The lowest plasmon is taken as the first energy at which ε₁ rises through zero with an ε₂ under 2, or under 5 if that zero is sharp."], "structure": {"cell": {"a": 4.56, "b": 6.448, "c": 13.679}, "sites": [["Ta", "4g", 0, 0.251, 0], ["Ta", "8l", 0, 0.2495, 0.3337], ["W", "2b", 0, 0.5, 0.5], ["W", "4i", 0, 0, 0.1665], ["W", "4j", 0.5, 0, 0.3325], ["Mo", "2c", 0.5, 0.5, 0]], "relaxed_in": "r²SCAN", "starting_structure": "a calculated one from the Alexandria database"}, "values": {"unscreened_plasma_energy_of_free_electrons_eV": 7.54, "least_unscreened_plasma_energy_over_polarisations_eV": 7.36, "polarisation_of_plasmon_and_onset": "none, as they are those of the mean ε", "lowest_plasmon_eV": null, "interband_onset_eV": null, "reflectance_percent": {"450 nm": 49, "550 nm": 48, "633 nm": 54, "650 nm": 56}, "permittivity_at_633_nm": {"ε1": -3.2, "ε2": 15}, "interband_ε2": {"0.5 eV": 24, "0.75 eV": 21, "1 eV": 22, "1.25 eV": 22, "1.5 eV": 23, "2 eV": 14, "3 eV": 17, "5 eV": 21}, "plasmonic_quality_−ε1/ε2_at_633_nm": 0.21, "colour_CIELAB": {"L*": 75, "a*": 4, "b*": 0, "C*": 4}, "sunlight_absorbed_by_an_opaque_piece_percent": 35, "daylight_through_a_10_nm_film_percent": 28, "width_of_hyperbolic_range_eV": 0.0, "absorption_of_a_small_sphere_in_water_um2_per_um3": {"400 to 700 nm": 14, "700 to 1350 nm": 4.5}, "mean_interband_ε2_from_800_to_2500_nm": 22}, "ground_state": {"method": "r²SCAN", "program": "dft", "energy_above_hull_meV_per_atom": 10, "magnetic_order": "none"}, "notes_on_the_results": {"notes": ["The free electrons' plasma energy is 7.54 eV (7.4 along a, 7.9 along b and 7.4 along c). The mean ε₁ first rises through zero at 2.14 eV, but with an ε₂ of 15 that is too damped to count as a plasmon. The mean ε has no plasmon up to 24 eV.", "Up to 8 eV, the mean ε₂ of the transitions between bands has local peaks of 18 at 3.4 eV and 21 at 5.1 eV. It is already over 1 at 0.3 eV, the lowest energy that is looked at, so no onset is given.", "The absorption of a small sphere of it in water has no strong, clear peak between 0.5 and 5 eV. The sphere's plasmon needs ε₁ near −3.5 and a small ε₂."]}, "run_times": {"this_property": ["r²SCAN single point with independent-particle optics (12 atoms, 320 k-points, 160-point k-mesh for the optics, 204 bands, k·p interpolation between the k-points): 5.4 min on 4 vCPUs (AMD EPYC)."]}}